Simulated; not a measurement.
{"formula": "CuCo4AlSe8", "space_group": "F-43m", "property": "electronic permittivity and Born charges", "method": {"name": "HSE06 perturbation theory, with the ions held, on the structure from r²SCAN", "program": "dft", "known_error": "In our tests of HSE06 on 19 crystals without moments, the electronic permittivity was typically 2% from the measured one, and at worst 35% too low."}, "notes": ["The indices and the reflectance, at normal incidence, hold well below the gap and above the vibrations, and the polarisability is by Clausius and Mossotti's relation.", "Tensors have x along a and y in the plane of a and b, and a Born tensor is that of the atom at its site's listed position, with a row for each direction of the field. An element's sites are numbered in the structure's order.", "The structure's stability wasn't tested in HSE06.", "The remaining notes are on the crystal's structure and ground state.", "r²SCAN puts Cu's and Ag's filled d levels too high, so such a compound's gap is typically 0.6 to 1.1 eV too narrow, and can close."], "caution": "Some of these results are doubtful; see the notes after them.", "values": {"electronic_permittivity": 11.5, "refractive_index": 3.39, "principal_refractive_indices": [3.394, 3.394, 3.394], "birefringence": 0.0, "reflectance_below_the_gap": 0.297, "electronic_polarisability_Å3_per_formula_unit": 47.5, "electronic_permittivity_tensor": [[11.5, 0, 0], [0, 11.5, 0], [0, 0, 11.5]], "born_charges_e": [{"site": "Cu", "mean": 0.33}, {"site": "Co", "mean": 0.45, "tensor": [[0.45, 0.52, 0.52], [0.52, 0.45, 0.52], [0.52, 0.52, 0.45]]}, {"site": "Al", "mean": 2.46}, {"site": "Se1", "mean": -1.12, "tensor": [[-1.12, -0.1, -0.1], [-0.1, -1.12, -0.1], [-0.1, -0.1, -1.12]]}, {"site": "Se2", "mean": -0.02, "tensor": [[-0.02, 0.22, 0.22], [0.22, -0.02, 0.22], [0.22, 0.22, -0.02]]}]}, "structure": {"cell": {"a": 10.072}, "sites": [["Cu", "4a", 0, 0, 0], ["Co", "16e", 0.6278, 0.6278, 0.6278], ["Al", "4c", 0.25, 0.25, 0.25], ["Se", "16e", 0.3876, 0.3876, 0.3876], ["Se", "16e", 0.8614, 0.8614, 0.8614]], "relaxed_in": "r²SCAN", "starting_structure": "a guess, made by putting other elements into a structure that a learned potential had relaxed, and scaling its cell"}, "ground_state": {"method": "r²SCAN", "program": "dft", "energy_above_hull_meV_per_atom": 16, "magnetic_order": "none"}, "notes_on_the_results": {"notes": ["The DFT code puts the error of ε∞ from its k-points at 0.13, or 1.1% of its mean, which is within the 5% that we allow.", "Where the gap without exact exchange is narrow or closed, as it is here, HSE06's electronic permittivity can be far off."]}, "run_times": {"this_property": ["HSE06 single point (14 atoms, 3×3×3 k-mesh): 35 s on 16 vCPUs (Intel Xeon).", "HSE06 DFPT permittivity and Born charges with their ground state (14 atoms, 3×3×3 k-mesh, 6×6×6 k-mesh for the field's response in a reduced basis, 2×2×2 k-mesh for the exact exchange in that response): 25 min on 16 vCPUs (Intel Xeon).", "Together these used 6.7 vCPU-hours."]}}